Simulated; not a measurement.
{"formula": "MgCuGa", "space_group": "Pnma", "property": "relaxed structure and formation energy", "method": {"name": "r²SCAN", "program": "dft", "known_error": "On alloys and other crystals with few anions or none in our tests, it missed measured formation enthalpies by 0.05 eV per atom and volumes by 1.5% on average. Its competing phases and elements may have used any of our builds. Put on one zero, their energies agreed within 0.13 meV per atom in nine of ten, but about one magnetic run in fifty ended in another state."}, "notes": ["A learned potential took the relaxation's first steps, and DFT finished it. No distortion of lower symmetry was looked for, except any that an order of spins or orbitals brings, so the crystal may be unstable against one.", "The hull is built from a list of measured and predicted phases of these elements, in the same method. Most of those were relaxed by a learned potential and then loosely by DFT, which in a few left the potential's cell as it was.", "In our tests the cohesive energies of 22 transition metals missed by 0.4 eV per atom on average, and a compound carries its elements' errors in proportion.", "The states at the Fermi level are averaged over about 0.1 eV.", "The formation energy is relative to hcp Mg, fcc Cu and α-Ga."], "caution": "Some of these results are doubtful; see the notes after them.", "values": {"formation_energy_eV_per_atom": -0.186, "energy_above_hull_meV_per_atom": 38, "cohesive_energy_eV_per_atom": 3.0, "band_gap_eV": 0.0, "states_at_fermi_level_per_eV_per_atom": 0.29, "unenhanced_sommerfeld_coefficient_mJ_per_K2_per_mol_of_atoms": 0.68, "density_g_per_cm3": 5.51, "volume_Å3_per_atom": 15.82, "magnetic_order": "none", "dimensions_of_bonding": 3, "is_polar": false, "nearest_neighbours_Å": {"Cu–Ga": 2.46, "Mg–Cu": 2.72}, "neighbours": {"Mg": "5 Cu (2 at 2.72, 2 at 2.76 and 1 at 2.88 Å), 6 Ga at 2.88 to 3.11 Å and 4 Mg (2 at 3.33 and 2 at 3.35 Å)", "Cu": "4 Ga (1 at 2.46 and 3 at 2.50 Å) and 5 Mg (2 at 2.72, 2 at 2.76 and 1 at 2.88 Å)", "Ga": "4 Cu (1 at 2.46 and 3 at 2.50 Å), 6 Mg at 2.88 to 3.11 Å and 2 Ga at 2.89 Å [distorted cuboctahedron]"}, "shortest_distances_of_other_pairs_Å": {"Cu–Cu": 3.54}, "lowest_mixture_of_other_formulas": [{"formula": "Mg2Cu3Ga", "space_group": "P6_3/mmc", "share_of_atoms": 0.5, "formation_energy_eV_per_atom": -0.238, "structure_is_from": "Alexandria"}, {"formula": "MgCuGa2", "space_group": "Cmcm", "share_of_atoms": 0.333, "formation_energy_eV_per_atom": -0.187, "structure_is_by_analogy": true}, {"formula": "MgGa", "space_group": "Cmcm", "share_of_atoms": 0.167, "formation_energy_eV_per_atom": -0.173, "structure_is_by_analogy": true}], "energy_above_that_mixture_meV_per_atom": 24}, "structure": {"cell": {"a": 6.292, "b": 3.97, "c": 7.6}, "sites": [["Mg", "4c", -0.0262, 0.25, 0.1743], ["Cu", "4c", 0.2242, 0.25, 0.6436], ["Ga", "4c", 0.3438, 0.25, 0.9515]], "relaxed_in": "r²SCAN", "before_relaxation": {"source": "a calculated one from the Open Quantum Materials Database", "space_group": "Pnma", "cell": {"a": 6.434, "b": 4.215, "c": 7.242}, "sites": [["Mg", "4c", 0.0019, 0.25, 0.1993], ["Cu", "4c", 0.1805, 0.25, 0.5676], ["Ga", "4c", 0.2868, 0.25, 0.8959]]}}, "notes_on_the_results": {"notes": ["The crystal's relaxation moved far from the starting structure.", "The crystal lies 38 meV per atom above another structure of this formula, one from our own calculations in space group Cmcm. That structure has a formation energy of −0.224 eV per atom and 15.3 Å³ per atom, and is listed with 12 atoms in its primitive cell. On its own mesh of k-points, that structure's gap is zero in r²SCAN.", "The relaxed crystal is itself among the listed phases, one from Alexandria.", "No lower state came from starting with parallel spins."]}, "run_times": {"relaxation_and_ground_state": ["The learned potential PET-MAD, first guess at the structure, which DFT may not use (12 atoms): 13 s on 4 vCPUs (Intel Xeon).", "r²SCAN single point, 4 runs (12 atoms): from 9 s (200 k-points, light settings) to 34 s (200 k-points, spin-polarised, light settings) on 4 vCPUs (Intel Xeon), summing to 75 s.", "r²SCAN single point (12 atoms, 480 k-points): 17 s on 16 vCPUs (Intel Xeon).", "r²SCAN relaxation, 2 runs (12 atoms): 27 s (480 k-points, 7 steps) and 29 s (210 k-points, 13 steps) on 16 vCPUs (Intel Xeon).", "r²SCAN single point with band energies (12 atoms, 240 k-points, bands at 220 k-points): 22 s on 16 vCPUs (Intel Xeon).", "Together these used 31 vCPU-minutes."]}}